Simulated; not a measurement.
{"formula": "BaCa7", "space_group": "Immm", "property": "Bader charges", "method": {"name": "r²SCAN, with Bader's analysis of the density", "program": "our DFT code", "known_error": "In our tests on over 100 crystals, our DFT code's and VASP's mean charges of an element differed by 0.01 e in the median, and by about 0.3 e at most, in perchlorates, where our DFT code's match a calculation with all the electrons."}, "notes": ["Sites are numbered by element in the order of the structure's list, and are given only where an element's atoms differ by 0.05 e or more.", "A range is over the atoms of one site, which the magnetic order or its distortion makes unlike.", "A Bader charge is not an oxidation state: in a salt it's usually smaller, and in an alloy it also counts how the atoms share the space.", "Our own script averages the atoms' charges, and gives any maximum of the density on a bond between two like atoms of a non-metal or metalloid to those atoms.", "Electrons between the atoms, as in an electride, count as an atom's unless the density has a maximum there."], "caution": "The crystal's structure or ground state is in some doubt; see the notes after the results.", "values": {"mean_charges_e": {"Ba": 0.52, "Ca": -0.07}, "charges_of_unlike_sites_e": {"Ca1": 0.58, "Ca2": -1.12, "Ca3": {"from": 0.24, "to": 0.34}}, "mean_basin_volumes_Å3": {"Ba": 46.2, "Ca": 46.5}}, "structure": {"cell": {"a": 3.935, "b": 12.586, "c": 15.019}, "sites": [["Ba", "2a", 0, 0, 0], ["Ca", "2d", 0.5, 0, 0.5], ["Ca", "4j", 0.5, 0, 0.2489], ["Ca", "8l", 0, 0.2294, 0.3682]], "relaxed_in": "r²SCAN", "starting_structure": "a calculated one from the Alexandria database"}, "ground_state": {"method": "r²SCAN", "program": "our DFT code", "energy_above_hull_meV_per_atom": 26, "magnetic_order": "antiferromagnetic"}, "notes_on_the_results": {"notes": ["The remaining notes are on the crystal's structure and ground state.", "DFT often gives a metal weak moments that the real one lacks, so this one's may not be real.", "In its magnetic order, a distortion strains the crystal by up to 0.6% and shifts atoms by up to 0.02 Å, which is averaged out in the structure that is given."]}, "run_times": {"this_property": ["Our DFT code, r²SCAN single point with Bader charges (16 atoms, 160 k-points, spin-polarised): 12 min on 16 vCPUs (AMD EPYC)."]}}